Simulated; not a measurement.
{"material": "amorphous Sn₆₇Zr₂₀Ga₈W₅ oxide", "family": "amorphous oxide semiconductors", "design": {"base": "Sn", "second": "Ga", "second_percent": 8, "third": "Zr", "third_percent": 20, "fourth": "W", "fourth_percent": 5}, "nominal_atomic_percent": {"Ga": 2.66, "O": 66.78, "Sn": 22.26, "W": 1.66, "Zr": 6.64}, "method": "One cell of this glass, which learned potentials quenched from the melt and DFT then relaxed. One cell's values scatter about the glass's. Springs kept the hot anions from pairing. So fast a quench leaves more disorder than a real glass has, and the composition may really crystallise or unmix. VASP then calculated the cells in r²SCAN+rVV10 at one k-point, without spin. A cell counts as relaxed if no force is over 0.15 eV/Å. A learned potential proposes how the ions follow a strain or a field, and directions in which it slides are pinned. That can leave one cell's modulus a fifth too high. The moduli are Voigt's averages, an upper bound. Neighbours are counted within 1.32 times the cation's usual distance to its three nearest anions, and their means are over the cations. The mean bond length averages each kind of bond's median. The formation energy is from the elements' crystals and molecules, whose runs had their own cutoff and k-meshes, with no correction. The electrons' responses are plain r²SCAN's. The spectrum is of independent electrons on a finer mesh, with the empty bands raised by HSE06's shift. Tauc's line is fitted where α is 30,000 to 200,000 per cm, and no gap is given where it ends well below the cells' lowest transitions. The index is at 633 nm, from ε∞ in a finite field, with that spectrum's dispersion.", "check_against_measurements": {"summary": "Against measurements on dense films and bulk glasses of oxides and oxynitrides, this method's mean error, and its root-mean-square error in a change, were: density 1% low and 5% (45 cases); Young's modulus 18% low and 21% (29 cases); index 1% high and 3% (34 cases); dielectric constant κ 3% low and 37% (76 cases); Tauc gap 13% low and 23% (31 cases, and 1 with no value). Over amorphous materials of all sorts, they were 1% high and 2% for 50 bond lengths, and 1% high and 13% for 53 coordination numbers. No formation energy or thermal conductivity was compared.", "properties": {"density": {"bar": "met", "least_change_taken_as_resolved": "12%"}, "Young's modulus": {"bar": "missed, with an error in a change of 21% (23% among films), against a bar of 11% and 64% for predicting no change", "least_change_taken_as_resolved": "26%"}, "refractive index": {"bar": "missed, with an error in a change of 4.1% among films, against a bar of 3.5% and 19% for predicting no change", "least_change_taken_as_resolved": "7%"}, "dielectric constant κ": {"bar": "missed, with an error in a change of 37% (45% among films), against a bar of 15% and 90% for predicting no change", "least_change_taken_as_resolved": "57%"}, "mean bond length": {"bar": "missed, with an error in a change of 2.7% among films, against a bar of 2% and 22% for predicting no change", "least_change_taken_as_resolved": "4%"}, "mean coordination number": {"bar": "missed, with an error in a change of 13% (15% among films), against a bar of 10% and 69% for predicting no change", "least_change_taken_as_resolved": "17%"}}}, "atoms_in_the_cell": {"Ga": 2, "O": 69, "Sn": 23, "W": 2, "Zr": 7}, "density_g_per_cm3": 6.26, "youngs_modulus_gpa": 140.716, "mean_coordination": 5.941, "mean_bond_length_angstrom": 2.072, "formation_energy_ev_per_atom": -2.168, "bulk_modulus_gpa": 121.48, "shear_modulus_gpa": 53.834, "failures": [], "structure_from_the_learned_potential": {"cubic_cell_side_angstrom": 10.977, "positions_angstrom": {"Ga": [[9.206, 3.441, 5.839], [7.675, 2.391, 0.088]], "O": [[9.51, 5.946, 3.73], [10.443, 7.045, 7.611], [0.952, 6.459, 4.427], [1.937, 10.477, 8.4], [3.872, 7.498, 8.378], [7.332, 8.736, 1.604], [5.508, 3.141, 5.245], [7.112, 7.289, 9.95], [0.756, 8.024, 10.07], [10.553, 4.821, 5.888], [1.934, 4.645, 2.503], [10.243, 4.279, 1.76], [7.957, 0.201, 2.113], [2.096, 10.2, 5.482], [4.311, 4.338, 7.875], [0.71, 9.072, 2.72], [3.212, 8.995, 3.372], [2.242, 7.714, 1.207], [4.816, 8.096, 0.476], [8.44, 1.075, 4.939], [3.225, 4.57, 5.455], [4.316, 6.131, 2.498], [7.717, 2.878, 1.912], [2.409, 7.694, 6.24], [1.592, 10.256, 0.58], [8.961, 9.506, 7.207], [10.797, 4.178, 9.044], [2.062, 2.441, 7.082], [4.625, 9.339, 5.86], [6.663, 5.484, 3.441], [4.6, 9.941, 8.495], [9.067, 9.416, 9.578], [6.406, 10.114, 10.201], [10.43, 1.654, 1.624], [8.765, 3.835, 10.547], [3.527, 2.027, 9.348], [10.688, 8.644, 5.135], [5.858, 8.19, 3.623], [2.327, 0.625, 2.892], [1.219, 5.184, 10.86], [0.239, 1.498, 9.721], [4.049, 5.23, 10.791], [4.931, 10.557, 2.429], [6.528, 8.207, 7.672], [10.099, 9.743, 0.999], [7.669, 3.375, 6.634], [5.261, 1.541, 7.458], [7.502, 5.868, 1.045], [7.894, 9.301, 4.646], [1.849, 2.431, 0.707], [9.251, 3.437, 3.973], [4.337, 3.319, 2.734], [10.588, 2.434, 6.512], [10.621, 0.388, 3.99], [10.806, 0.076, 6.729], [1.795, 5.485, 7.889], [9.502, 6.536, 10.052], [8.09, 5.6, 8.213], [3.829, 10.953, 10.843], [1.054, 2.861, 4.091], [6.33, 4.617, 9.849], [8.216, 7.121, 6.103], [10.545, 6.941, 1.42], [5.141, 6.298, 5.646], [3.25, 1.459, 5.165], [5.945, 0.375, 4.665], [7.931, 0.862, 7.68], [5.938, 2.197, 10.409], [8.552, 0.907, 10.449]], "Sn": [[4.574, 3.694, 9.767], [8.981, 1.669, 3.049], [6.08, 7.061, 1.938], [6.744, 10.008, 3.181], [6.823, 1.649, 6.117], [0.504, 0.038, 2.149], [2.059, 0.692, 10.023], [10.092, 6.79, 5.562], [0.22, 4.729, 3.576], [4.875, 4.749, 4.092], [8.162, 10.045, 0.284], [5.467, 8.345, 9.433], [8.334, 4.772, 2.53], [2.782, 5.789, 1.141], [9.47, 10.241, 5.427], [1.626, 8.381, 4.439], [3.107, 9.296, 7.299], [0.371, 6.203, 9.255], [3.963, 2.852, 6.49], [0.733, 3.866, 7.333], [5.203, 0.615, 9.397], [2.532, 2.638, 2.648], [3.531, 6.061, 6.92]], "W": [[0.388, 8.311, 0.866], [7.9, 5.468, 9.954]], "Zr": [[9.514, 0.175, 8.476], [1.133, 1.181, 5.567], [6.39, 7.926, 5.665], [3.994, 10.677, 4.403], [8.547, 7.815, 8.237], [3.559, 9.515, 1.345], [0.069, 3.327, 0.054]]}}, "structure_relaxed_by_dft": {"cubic_cell_side_angstrom": 10.972, "positions_angstrom": {"Ga": [[9.19, 3.442, 5.845], [7.675, 2.38, 0.095]], "O": [[9.504, 5.959, 3.725], [10.431, 7.053, 7.607], [0.959, 6.456, 4.416], [1.942, 10.477, 8.402], [3.876, 7.485, 8.379], [7.336, 8.723, 1.606], [5.501, 3.134, 5.237], [7.118, 7.285, 9.938], [0.766, 8.015, 10.074], [10.546, 4.826, 5.891], [1.932, 4.644, 2.494], [10.244, 4.285, 1.758], [7.957, 0.203, 2.112], [2.096, 10.197, 5.478], [4.304, 4.34, 7.872], [0.708, 9.078, 2.724], [3.215, 8.99, 3.373], [2.236, 7.716, 1.225], [4.815, 8.086, 0.473], [8.432, 1.085, 4.938], [3.212, 4.57, 5.446], [4.318, 6.116, 2.489], [7.713, 2.881, 1.921], [2.408, 7.687, 6.239], [1.588, 10.257, 0.575], [8.943, 9.521, 7.202], [10.8, 4.174, 9.04], [2.058, 2.441, 7.087], [4.623, 9.331, 5.862], [6.667, 5.468, 3.446], [4.6, 9.936, 8.484], [9.073, 9.406, 9.578], [6.407, 10.102, 10.201], [10.422, 1.659, 1.614], [8.777, 3.815, 10.542], [3.525, 2.03, 9.347], [10.684, 8.644, 5.131], [5.855, 8.181, 3.616], [2.322, 0.63, 2.898], [1.213, 5.186, 10.86], [0.227, 1.489, 9.698], [4.033, 5.216, 10.776], [4.933, 10.552, 2.428], [6.533, 8.213, 7.671], [10.091, 9.738, 1.01], [7.643, 3.391, 6.634], [5.253, 1.537, 7.462], [7.502, 5.862, 1.043], [7.891, 9.301, 4.639], [1.843, 2.41, 0.691], [9.261, 3.44, 3.973], [4.338, 3.304, 2.735], [10.581, 2.432, 6.509], [10.608, 0.391, 3.977], [10.801, 0.08, 6.726], [1.787, 5.492, 7.876], [9.511, 6.518, 10.067], [8.108, 5.582, 8.202], [3.83, 10.948, 10.841], [1.055, 2.862, 4.084], [6.332, 4.609, 9.85], [8.208, 7.121, 6.1], [10.538, 6.931, 1.433], [5.131, 6.302, 5.638], [3.242, 1.455, 5.179], [5.942, 0.366, 4.676], [7.923, 0.884, 7.695], [5.938, 2.188, 10.413], [8.561, 0.897, 10.448]], "Sn": [[4.586, 3.686, 9.757], [8.981, 1.67, 3.049], [6.082, 7.055, 1.936], [6.741, 10.007, 3.178], [6.818, 1.649, 6.127], [0.506, 0.046, 2.142], [2.055, 0.704, 10.023], [10.082, 6.791, 5.554], [0.221, 4.727, 3.573], [4.873, 4.741, 4.089], [8.162, 10.033, 0.286], [5.468, 8.34, 9.424], [8.34, 4.776, 2.527], [2.779, 5.794, 1.134], [9.468, 10.239, 5.424], [1.624, 8.379, 4.438], [3.102, 9.298, 7.292], [0.377, 6.21, 9.248], [3.958, 2.851, 6.489], [0.73, 3.868, 7.327], [5.205, 0.608, 9.396], [2.527, 2.639, 2.629], [3.527, 6.061, 6.914]], "W": [[0.383, 8.308, 0.878], [7.908, 5.464, 9.946]], "Zr": [[9.522, 0.188, 8.481], [1.129, 1.188, 5.561], [6.384, 7.925, 5.658], [3.998, 10.677, 4.404], [8.543, 7.827, 8.23], [3.563, 9.509, 1.343], [0.046, 3.331, 0.041]]}}, "run_times": ["melt and quench on the learned potential PET-MAD-S 1.6 (with VASP's single points, to correct its pressure), 6 runs (97 to 103 atoms): 3,656 to 6,483 s each on 16 vCPUs (AMD EPYC, Intel Xeon).", "r²SCAN+rVV10 relaxation in VASP, 6 runs (97 to 103 atoms): 615 to 1,396 s each on 16 vCPUs (AMD EPYC, Intel Xeon).", "r²SCAN response to a field in VASP, 4 runs (97 to 100 atoms): 1,709 to 2,332 s each on 16 vCPUs (AMD EPYC, Intel Xeon).", "r²SCAN+rVV10 force constants in VASP, 4 runs (97 to 100 atoms): 1,407 to 1,917 s each on 16 vCPUs (AMD EPYC).", "r²SCAN+rVV10 elastic constants in VASP, 5 runs (97 to 103 atoms): 1,564 to 2,564 s each on 16 vCPUs (AMD EPYC, Intel Xeon).", "HSE06 levels in VASP, 4 runs (97 to 100 atoms): 203 to 262 s each on 16 vCPUs (Intel Xeon).", "r²SCAN optical spectrum in VASP, 4 runs (97 to 100 atoms): 1,141 to 1,815 s each on 16 vCPUs (AMD EPYC, Intel Xeon).", "r²SCAN+rVV10 elastic constants in VASP, with no result: 2,304 s on 16 vCPUs (AMD EPYC)."]}